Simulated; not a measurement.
{"formula": "SrCa2Ni", "space_group": "Cmcm", "property": "one free layer's structure and bands, and the energy to peel it off the crystal", "method": {"name": "r²SCAN+rVV10", "program": "dft", "known_error": "In our tests its exfoliation energies lay within the wide scatter of measurements for three crystals and 35% under the one measurement for a fourth, and of gapless layers only graphene has been compared, whose work function it put 0.3 eV too low."}, "notes": ["The layer's values leave out spin–orbit coupling.", "The layer was relaxed with about 14 Å of vacuum between its images, keeping its symmetry, and wasn't tested for distortions or unstable vibrations. Its cell is converged to about 0.3% by its stress, with any steps made between relaxations in fixed cells.", "The space group and the ground state are the bulk crystal's, as are the sizes of the errors in the later notes, though their warnings about the method hold for the layer too."], "caution": "Some of these results are doubtful; see the notes after them.", "structure": {"free_layer": {"layer_group_in_its_standard_setting": "pmmn", "cell": {"a": 4.026, "b": 9.635, "gamma": 90.0}, "columns": ["element", "x", "y", "height_Å"], "atoms": [["Sr", 0.75, 0.25, -2.306], ["Sr", 0.25, 0.75, 2.306], ["Ca", 0.25, 0.5751, -1.211], ["Ca", 0.25, 0.9249, -1.211], ["Ca", 0.75, 0.0751, 1.211], ["Ca", 0.75, 0.4249, 1.211], ["Ni", 0.25, 0.25, -0.182], ["Ni", 0.75, 0.75, 0.182]], "relaxed_in": "r²SCAN+rVV10"}, "bulk_crystal": {"cell": {"a": 4.066, "b": 13.18, "c": 9.671}, "sites": [["Sr", "4c", 0, 0.0799, 0.25], ["Ca", "8f", 0, 0.3468, 0.0709], ["Ni", "4c", 0, 0.7505, 0.25]], "relaxed_in": "r²SCAN+rVV10", "starting_structure": "a calculated one from the Alexandria database"}}, "values": {"exfoliation_energy_meV_per_Å2": 56.8, "exfoliation_energy_meV_per_atom": 279, "layer_band_gap_eV": 0.0, "layer_states_at_fermi_level_per_eV_per_atom": 0.76, "layer_work_function_eV": 2.77, "layer_magnetic_order": "none", "layer_thickness_between_outermost_nuclei_Å": 4.61, "layer_strain_when_freed_percent": {"least": -1.0, "greatest": -0.4}, "layer_spacing_in_the_crystal_Å": 6.59, "shortest_contact_between_layers_Å": 4.07}, "ground_state": {"method": "r²SCAN+rVV10", "program": "dft", "energy_above_hull_meV_per_atom": 88, "magnetic_order": "none"}, "notes_on_the_results": {"notes": ["Those differ slightly, which adds to the error of any difference between the runs, and can by itself fail a check.", "The shortest contact between the crystal's layers is Sr–Ca, which may be partly a chemical bond, unlike those in the van der Waals crystals of our tests.", "The remaining notes are on the crystal's structure and ground state.", "Another structure of this formula, one from Alexandria in space group C2/m, lies 34 meV per atom below the crystal."]}, "run_times": {"this_property": ["r²SCAN+rVV10 single point, 6 runs (8 atoms, 840 k-points): 17 to 29 s each on 16 vCPUs, summing to 2.2 min.", "r²SCAN+rVV10 single point, 2 runs (8 atoms, 84 k-points, cell with vacuum): 51 to 88 s each on 4 vCPUs.", "r²SCAN+rVV10 single point, 2 runs (8 atoms, 84 k-points, spin-polarised, cell with vacuum): 52 s to 2.2 min each on 16 vCPUs.", "r²SCAN+rVV10 relaxation in a fixed cell, 4 runs (8 atoms, 84 k-points, cell with vacuum): from 55 s (3 steps) to 2.3 min (5 steps) on 16 vCPUs, summing to 5.8 min.", "r²SCAN+rVV10 single point with band energies (8 atoms, 84 k-points, bands at 84 k-points, cell with vacuum): 47 s on 16 vCPUs (Intel Xeon).", "Together these used 3.3 vCPU-hours."]}}